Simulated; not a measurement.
{"formula": "Ir", "space_group": "Fm-3m", "property": "relaxed structure and ground state", "method": {"name": "vdW-DF-cx", "program": "VASP 6.6.1", "in_general": "The crystal is relaxed with density functional theory in VASP, a plane-wave PAW code, using vdW-DF-cx, a nonlocal van der Waals functional, with spin. DFT starts from a learned potential's guess (PET-MAD or PET-OMat) where that lies near the starting structure, and from the starting structure too where the guess goes far. A few collinear magnetic orders are tried wherever a moment survives, and the relaxation keeps the starting symmetry unless such an order lowers it. All this is at 0 K, for perfectly ordered crystals, without zero-point energy, spin–orbit coupling or a Hubbard U. VASP gives the energies, forces and stresses, and our own optimiser moves the atoms and the cell, with the stress corrected for the finite cutoff."}, "values": {"volume_Å3_per_atom": 14.13, "density_g_per_cm3": 22.58, "formation_energy_eV_per_atom": 0.0, "band_gap_eV": 0.0, "magnetic_order": "none"}, "structure": {"cell": {"a": 3.838}, "sites": [["Ir", "4a", 0, 0, 0]], "relaxed_in": "vdW-DF-cx", "starting_structure": "a measured one from the Crystallography Open Database", "before_relaxation": {"space_group": "Fm-3m", "cell": {"a": 3.839}, "sites": [["Ir", "4a", 0, 0, 0]]}}, "measured": ["Measured at an unlisted temperature: a = 3.839 Å (Wyckoff, Crystal Structures, volume 1, 1963; COD 9008470). The relaxed volume is 0.1% smaller."], "notes_on_the_results": {"notes": ["Relaxed Ir: space group Fm-3m, 1 atom in the primitive cell, 14.13 Å³ per atom, 22.58 g/cm³", "Neighbours: Ir has 12 Ir at 2.71 Å [cuboctahedron].", "Formation energy: 0.000 eV per atom, from fcc Ir (space group Fm-3m).", "Magnetism: no moments. No lower state came from starting with parallel or opposed spins.", "Band gap (vdW-DF-cx): none, so it is a metal. The density of states at the Fermi level, averaged over about 0.1 eV, is 0.93 per eV per atom."]}, "run_times": {"this_calculation": ["VASP, vdW-DF-cx single point, 5 runs (light settings): from 8 s (1 atom, 14×14×14 k-mesh) to 31 s (2 atoms, 1,372 k-points, spin-polarised) on 16 vCPUs (AMD EPYC), summing to 94 s.", "The learned potential PET-OMat, finite-difference Hessian to precondition DFT's relaxation, 2 runs (1 atom): 8 s each on 4 vCPUs (AMD EPYC).", "VASP, vdW-DF-cx relaxation, 2 runs (1 atom): 18 s (15×15×15 k-mesh, 2 steps) and 36 s (20×20×20 k-mesh, 3 steps) on 16 vCPUs.", "VASP, vdW-DF-cx single point with band energies (1 atom, 15×15×15 k-mesh, bands at 232 k-points): 24 s on 16 vCPUs (AMD EPYC).", "Together these used 47 vCPU-minutes."]}}